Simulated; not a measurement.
{"what": "Modifying a surface, as before an etch: added N, on bare NiSi(010), in the setting Pnma, whose b is the shortest axis", "coverage": "16 N atoms in the cell, which is 14.2 per nm², or 4 for each (1×1) cell of the unreconstructed face", "series": "The coverage changes, through 1, 4, 8, 12 and 16 in the cell.", "method": "Plane-wave PAW DFT in our DFT code, with a smooth cutoff centred on 570 eV, a shifted 3×3 mesh, a dipole correction, and Gaussian smearing of 0.2 eV, extrapolated to zero. Slabs and gases were relaxed in r²SCAN+rVV10. RPBE and rev-vdW-DF2 are single points on the r²SCAN+rVV10 structures and lattice, and of those only rev-vdW-DF2 has dispersion. The cell keeps the untreated lattice, so a modified layer can be strained. Energies have no zero-point, thermal or spin–orbit terms, and none is a barrier. Each slab's energy had a search for lower electronic states, spin-polarised ones included. Each gas is the lowest of a few shapes, in each functional's own lowest spin, which needn't be the measured ground state.", "starting_surface": "Ni₄₀Si₄₀, over 112.9 Å². The slab was cut from the bulk crystal, with 5 atomic layers. The lowest 2 are held at the bulk's places. This five-layer slab takes a (1×2) distortion of up to 0.5 Å, which is calculated and not a measured one, and an adsorbate can change it.", "search": "Basin hopping with short anneals, on the learned potentials PET-MAD-XS and PET-MAD-S (1.6), which have no spin, tried 21,479 structures, with the added atoms on the surface, in its bonds and beneath it. From the lowest, 200 more were tried on another learned potential. The lowest structures at a neighbouring coverage (after a further search) and with other added elements were also tried here, first on a learned potential. The structure shown was missed by this coverage's own search, and found by a further search from a neighbouring coverage's lowest. The surface's own atoms could move, but none was added or lost. A structure didn't count if a molecule had come off, if two like added atoms had bonded, if one lay among the held atoms, or if it stood over 6 Å above the starting top. DFT calculated 23 of them and relaxed 9, with PET-MAD-S choosing the optimiser's steps. DFT ranked them without spin, apart from the few that had a search for lower states, and then tried 19 of the others again with spin. The lowest in this cell needn't be the real surface's form, nor one that it can reach.", "known_errors": "This surface's values haven't been checked against measurements. On elemental metals, r²SCAN+rVV10 overbound 14 measured adatoms by a mean 12% of their bonds (0.41 eV), and RPBE erred by 5%. Against nine measured enthalpies of reactions among main-group gases, the bare electronic energies were off by a mean 2% (0.16 eV) in r²SCAN+rVV10, 8% in RPBE, 5% in rev-vdW-DF2 and 2% in HSE06. Against four of tungsten's fluorides, which also lack spin–orbit coupling, r²SCAN+rVV10 overbound by a mean 7% (0.9 eV). Removal energies haven't been checked against measurements, and aren't etch rates. They can jump by several eV between coverages, with how well the hole heals. Of about 1,600 whose remaining atoms another calculation also reached, a fifth were over 10% lower with the rest in its lowest known form. RPBE's removal energies can be far below the others'. In one test each on Si, TiN and HfO₂, relaxing the slabs in RPBE at its own volume raised them by 1, 5 and 19% (up to 0.65 eV), which closed under a fifth of that difference. A second search, twice as hard and from another seed, ended over 0.05 eV a cell above or below the first in 3 of 78 plain overlayers, and in 33 of 76 rebuilt layers. Those 33 differed by a median 3% of the mean reaction energy (0.04 eV), and four by over 10%. On the same structures and one k-point, VASP differed from our DFT code by a mean 0.7% in both 173 reaction energies (0.01 eV) and 100 removal energies (0.03 eV). Lower structures can still have been missed. A rebuilt layer's shift of levels depends on the structure that its search ended in, which all the methods share. In 76 such layers a second search moved it by a mean 22% (0.24 eV) in r²SCAN+rVV10, and by up to 2 eV, with a change of sign. It moved 78 plain overlayers' shifts by a mean 4%, and seven of those by 0.05 to 0.5 eV.", "lowest_structure_in_r²SCAN+rVV10": "Back bonds broken in the cell: 61. Added atoms that lie beneath a neighbour: 1. Atoms other than H, N, O, S and halogens that lie over 1.2 Å from the starting places that they best match: 9 Ni (up to 3.5 Å) and 14 Si (up to 2.8 Å; 2 lifted by over 1.5 Å, and at most 2.6). With so many moved, another matching of the atoms could give far fewer broken and new bonds. New bonds among the surface's own atoms: 18 Ni–Ni, 26 Ni–Si and 2 Si–Si.", "reaction_energies_eV (negative is downhill)": [{"reaction": "1/2 N₂(g) → N(surface)", "mean_from_the_starting_surface": {"r²SCAN+rVV10": -1.03, "RPBE": -0.31, "rev-vdW-DF2": -0.8}, "methods_on_its_sign": "they agree", "mean_from_12_to_16_in_the_cell": {"r²SCAN+rVV10": -1.17, "RPBE": -0.37, "rev-vdW-DF2": -0.84}}, {"reaction": "N(g) → N(surface)", "mean_from_the_starting_surface": {"r²SCAN+rVV10": -5.82, "RPBE": -5.36, "rev-vdW-DF2": -5.96}, "methods_on_its_sign": "they agree"}, {"reaction": "NH₃(g) → N(surface) + 3/2 H₂(g)", "mean_from_the_starting_surface": {"r²SCAN+rVV10": -0.03, "RPBE": 0.5, "rev-vdW-DF2": 0.04}, "methods_on_its_sign": "too near zero to tell"}], "taking_off_an_atom": {"about": "The energy to take one atom of the surface into the gas, alone or with ligands from within 5 Å. PET-MAD-S ranked up to 12 unlike atoms that have enough within that reach, mostly with only their own and the nearest others, and DFT relaxed what the easiest of those left behind. That had no further search, so each value is an upper bound on its reaction's energy in this cell. A lone atom was taken from a modified site. Bonds and moves are net changes, since a like atom can drop into the hole. Only these products were tried.", "from_this_surface": [{"leaves_as": "Ni(g)", "its_unpaired_electrons_in_r²SCAN+rVV10": 2, "energy_eV": {"r²SCAN+rVV10": 4.86, "RPBE": 4.15, "rev-vdW-DF2": 4.95}, "methods_on_the_sign": "they agree", "bonds_cut": {"Ni–Si": 5, "Ni–Ni": 4, "Ni–N": 1}, "net_bonds_gained_by_the_rest": {"Ni–N": 2}, "atoms_tried": 8, "largest_move_of_the_rest_Å": 0.65}], "from_the_starting_surface": [{"leaves_as": "Ni(g)", "its_unpaired_electrons_in_r²SCAN+rVV10": 2, "energy_eV": {"r²SCAN+rVV10": 5.79, "RPBE": 5.2, "rev-vdW-DF2": 5.89}, "methods_on_the_sign": "they agree", "bonds_cut": {"Ni–Si": 4}, "atoms_tried": 3, "largest_move_of_the_rest_Å": 0.39, "with_the_rest_in_its_lowest_known_form": {"about": "Another calculation reached a lower structure of the remaining atoms, by taking NiO off the surface with added O (1 in the cell). Getting there from this one may take several hops, which weren't calculated.", "energy_eV": {"r²SCAN+rVV10": 5.63, "RPBE": 5.11, "rev-vdW-DF2": 5.75}}}]}, "the_modified_layer": {"about": "All in r²SCAN+rVV10, as means over each group. For the surface's own atoms, two numbers are the values before and after the modification. Bonds are judged by distance. A back bond joins two of the starting surface's atoms, other than H and terminal groups, and counts as broken once it's 25% longer or another atom has gone into it. ICOHP (more negative for a stronger covalent bond, and not a bond energy) and the bond order ICOBI come from our DFT code's own, still provisional projection, and compare only between bonds of the same elements. Bader's charges are left out where their basins are in doubt. Löwdin's depend on the projection, and show only trends.", "added_atoms": [{"atoms": "5 N, bonded to 1 Ni and 2 Si", "height_over_those_Å": 0.63, "Bader_charge_e": -2.12, "Löwdin_charge_e": -0.97, "N–Ni": {"length_Å": 1.985, "range_Å": [1.95, 2.02], "ICOHP_eV": -2.15, "ICOBI": 0.32}, "N–Si": {"length_Å": 1.688, "range_Å": [1.65, 1.72], "ICOHP_eV": -9.26, "ICOBI": 0.95}}, {"atoms": "4 N, bonded to 1 Ni and 3 Si", "height_over_those_Å": 0.73, "Bader_charge_e": -2.29, "Löwdin_charge_e": -0.92, "N–Si": {"length_Å": 1.78, "range_Å": [1.73, 1.88], "ICOHP_eV": -7.31, "ICOBI": 0.73}, "N–Ni": {"length_Å": 2.172, "range_Å": [2.08, 2.29], "ICOHP_eV": -0.93, "ICOBI": 0.15}}, {"atoms": "4 N, bonded to 3 Si", "height_over_those_Å": 0.33, "Bader_charge_e": -2.36, "Löwdin_charge_e": -0.96, "N–Si": {"length_Å": 1.743, "range_Å": [1.71, 1.82], "ICOHP_eV": -7.81, "ICOBI": 0.78}}, {"atoms": "2 N, bonded to 2 Ni and 2 Si", "height_over_those_Å": 0.83, "Bader_charge_e": -2.03, "Löwdin_charge_e": -0.95, "N–Si": {"length_Å": 1.716, "ICOHP_eV": -8.79, "ICOBI": 0.88}, "N–Ni": {"length_Å": 2.05, "range_Å": [1.89, 2.24], "ICOHP_eV": -1.77, "ICOBI": 0.25}}, {"atoms": "1 N, bonded to 3 Si, with at least one of those over 0.6 Å above it", "height_over_those_Å": 0.18, "Bader_charge_e": -2.35, "Löwdin_charge_e": -0.96, "N–Si": {"length_Å": 1.752, "ICOHP_eV": -7.41, "ICOBI": 0.74}}], "lowest_and_highest_added_atom_over_the_starting_top_Å": [-1.85, 1.64], "mean_distance_to_the_nearest_like_added_atom_Å": {"N": 2.79}, "the_surface's_atoms": [{"atoms": "5 Ni, bonded to 1 N of the added atoms", "rise_Å": -0.71, "Bader_charge_e": [-0.39, -0.31], "change_of_Löwdin_charge_e": -0.06, "back_bonds_an_atom": {"before": 5.2, "kept": 3.0, "broken": 2.2, "new": {"Ni": 2.8, "Si": 1.6}}, "kept_back_bonds": {"to": "Si", "length_Å": [2.362, 2.349], "ICOHP_eV": [-1.92, -1.84], "ICOBI": [0.304, 0.268]}}, {"atoms": "1 Ni, bonded to 2 N of the added atoms", "rise_Å": 0.4, "Bader_charge_e": [-0.53, -0.07], "change_of_Löwdin_charge_e": 0.12, "back_bonds_an_atom": {"before": 4.0, "kept": 3.0, "broken": 1.0, "new": {"Ni": 1.0}}, "kept_back_bonds": {"to": "Si", "length_Å": [2.22, 2.262], "ICOHP_eV": [-2.35, -2.45], "ICOBI": [0.39, 0.43]}}, {"atoms": "2 Ni, bonded to 3 N of the added atoms", "rise_Å": 0.68, "Bader_charge_e": [-0.41, 0.61], "change_of_Löwdin_charge_e": 0.4, "size_of_the_Hirshfeld_moment_μB": [0, 0.8], "back_bonds_an_atom": {"before": 4.5, "kept": 1.5, "broken": 3.0, "new": {"Ni": 1.0, "Si": 0.5}}, "kept_back_bonds": {"to": "Si", "length_Å": [2.313, 2.433], "ICOHP_eV": [-2.01, -1.57], "ICOBI": [0.34, 0.246]}}, {"atoms": "3 Si, bonded to 1 N of the added atoms", "rise_Å": 0.35, "Bader_charge_e": [0.67, 1.24], "change_of_Löwdin_charge_e": 0.36, "back_bonds_an_atom": {"before": 6.7, "kept": 5.0, "broken": 1.7, "new": {"Si": 0.3, "Ni": 1.0}}, "kept_back_bonds": {"to": "Ni, Si", "length_Å": [2.31, 2.426], "ICOHP_eV": [-2.21, -2.01], "ICOBI": [0.299, 0.284]}}, {"atoms": "2 Si, bonded to 2 N of the added atoms", "rise_Å": 0.89, "Bader_charge_e": [0.37, 1.91], "change_of_Löwdin_charge_e": 0.92, "back_bonds_an_atom": {"before": 6.0, "kept": 3.0, "broken": 3.0, "new": {"Ni": 0.5}}, "kept_back_bonds": {"to": "Ni", "length_Å": [2.316, 2.301], "ICOHP_eV": [-2.15, -2.32], "ICOBI": [0.34, 0.365]}}, {"atoms": "8 Si, bonded to 3 N of the added atoms", "rise_Å": 0.65, "Bader_charge_e": [0.37, 2.62], "change_of_Löwdin_charge_e": 1.37, "back_bonds_an_atom": {"before": 5.4, "kept": 1.5, "broken": 3.9, "new": {"Ni": 0.6}}, "kept_back_bonds": {"to": "Ni", "length_Å": [2.371, 2.414], "ICOHP_eV": [-1.94, -1.63], "ICOBI": [0.32, 0.242]}}, {"atoms": "2 lifted Si, bonded to 3 N of the added atoms", "rise_Å": 2.54, "Bader_charge_e": [0.79, 2.81], "change_of_Löwdin_charge_e": 1.47, "back_bonds_an_atom": {"before": 6.0, "kept": 1.0, "broken": 5.0, "new": {"Ni": 0.5}}, "kept_back_bonds": {"to": "Ni", "length_Å": [2.223, 2.358], "ICOHP_eV": [-2.23, -1.81], "ICOBI": [0.335, 0.258]}}, {"atoms": "1 Si, bonded to 4 N of the added atoms", "rise_Å": -0.08, "Bader_charge_e": [0.3, 3.21], "change_of_Löwdin_charge_e": 1.77, "back_bonds_an_atom": {"before": 5.0, "kept": 0.0, "broken": 5.0}}], "broken_back_bonds_in_the_cell": 61, "the_cell's_net_and_summed_absolute_moments_μB": {"after": [2.28, 2.4]}}, "levels_eV": {"work_function_before_and_after": {"r²SCAN+rVV10": [4.78, 5.07], "RPBE": [4.55, 4.85], "rev-vdW-DF2": [4.87, 5.25]}, "its_change": {"r²SCAN+rVV10": 0.29, "RPBE": 0.3, "rev-vdW-DF2": 0.38}}, "other_structures": {"others_that_r²SCAN+rVV10_relaxed_to_within_0.01_to_0.2_eV_a_cell": 0, "some_with_other_sites_or_bonds (which needn't be the next lowest)": [{"r²SCAN+rVV10_energy_above_this_one_eV_a_cell": 0.32, "added_atoms": "5 N bonded to 1 Ni and 3 Si; 4 N bonded to 1 Ni and 2 Si; 3 N bonded to 2 Ni and 2 Si; 3 N bonded to 3 Si; 1 N bonded to 3 Si, with at least one of those over 0.6 Å above it. Broken bonds of the surface's own: 62. New ones: 47."}, {"r²SCAN+rVV10_energy_above_this_one_eV_a_cell": 0.37, "added_atoms": "6 N bonded to 3 Si; 4 N bonded to 1 Ni and 2 Si; 3 N bonded to 2 Ni and 2 Si; 2 N bonded to 1 Ni and 3 Si; 1 N bonded to 1 Ni and 3 Si, with at least one of those over 0.6 Å above it. Broken bonds of the surface's own: 62. New ones: 47."}, {"r²SCAN+rVV10_energy_above_this_one_eV_a_cell": 1.43, "added_atoms": "6 N bonded to 1 Ni and 2 Si; 4 N bonded to 1 Ni and 3 Si; 2 N bonded to 2 Ni and 2 Si; 2 N bonded to 3 Si; 1 N bonded to 2 Ni and 2 Si, with at least one of those over 0.6 Å above it; 1 N bonded to 3 Ni and 1 Si, with at least one of those over 0.6 Å above it. Broken bonds of the surface's own: 46. New ones: 19."}]}, "structure": {"about": "Relaxed in r²SCAN+rVV10, in Cartesian Å, and without its 32 deepest atoms.", "cell": [[10.179, 0.0, 0.0], [0.0, 11.095, 0.0], [0.0, 0.0, 26.0]], "added": ["N 5.12 4.56 10.25", "N 7.48 2.80 10.22", "N 2.20 6.13 10.13", "N 2.40 2.90 9.78", "N 4.88 7.47 9.67", "N 10.07 4.44 9.63", "N 10.08 1.51 9.53", "N 5.03 1.77 9.39", "N 2.18 8.80 9.34", "N 7.42 6.03 9.34", "N 9.87 7.30 9.11", "N 7.52 0.32 8.88", "N 4.88 10.18 8.74", "N 7.36 8.73 8.66", "N 9.86 9.96 8.39", "N 8.28 7.12 6.77"], "others": ["Si 5.98 3.25 9.56", "Si 5.78 5.93 9.56", "Ni 3.30 4.60 9.49", "Si 3.10 7.36 9.39", "Si 0.70 5.91 9.33", "Si 8.39 1.76 9.30", "Si 0.77 3.01 9.29", "Si 3.30 1.61 9.11", "Ni 2.74 10.57 9.01", "Ni 8.21 4.23 9.00", "Si 0.67 8.58 8.52", "Si 8.23 7.22 8.50", "Si 5.65 8.64 8.49", "Si 5.83 0.52 8.46", "Si 0.70 0.29 8.45", "Si 8.18 10.06 7.88", "Ni 4.58 6.83 7.71", "Ni 2.37 5.81 7.59", "Ni 0.27 4.50 7.57", "Ni 2.41 3.27 7.52", "Ni 6.41 3.82 7.30", "Ni 2.54 8.32 7.19", "Ni 4.69 2.13 7.15", "Si 4.28 4.58 7.14", "Ni 2.43 0.91 7.10", "Si 3.99 10.23 7.09", "Ni 7.80 1.21 6.97", "Ni 0.12 1.92 6.96", "Si 8.57 3.38 6.95", "Ni 5.79 0.16 6.02", "Ni 5.01 8.60 5.94", "Ni 5.80 6.08 5.73", "Ni 1.02 6.13 5.72", "Si 3.59 6.62 5.70", "Si 7.16 7.92 5.64", "Si 9.06 6.08 5.60", "Ni 7.70 10.09 5.51", "Si 9.38 0.54 5.45", "Si 3.88 0.98 5.41", "Si 1.65 2.34 5.40", "Si 6.66 2.31 5.40", "Ni 2.60 4.45 5.35", "Ni 2.52 10.13 5.29", "Ni 10.13 3.86 5.28", "Ni 10.03 9.48 5.20", "Ni 7.57 4.47 5.19", "Ni 5.04 3.76 5.19", "Si 1.56 8.15 5.18"]}, "run_times": ["r²SCAN+rVV10 relaxation of the starting surface in our DFT code, with other functionals' single points (80 atoms): 3,146 s on 16 vCPUs (Intel Xeon).", "r²SCAN+rVV10 relaxations of a gas in our DFT code, with other functionals' single points, 5 runs (1 to 4 atoms): 29 to 468 s each on 8 vCPUs (AMD EPYC, Intel Xeon).", "r²SCAN+rVV10 relaxations with the treatment undone, in our DFT code (80 atoms): 75 s on 32 vCPUs (AMD EPYC).", "r²SCAN+rVV10 relaxations of the surfaces that products leave behind, in our DFT code, with other functionals' single points, 2 runs (79 to 95 atoms): 815 to 1,922 s each on 32 vCPUs (AMD EPYC, Intel Xeon).", "basin hopping on the learned potentials PET-MAD-XS and PET-MAD-S (1.6), 3 runs (96 atoms): 2,450 to 4,235 s each on 16 vCPUs (AMD EPYC, Intel Xeon).", "random changes to structures, with no calculation: 11 s on 4 vCPUs (AMD EPYC).", "relaxations with a learned potential, and not DFT, 2 runs (96 atoms): 2 to 28 s each on one shared H100.", "r²SCAN+rVV10 relaxations of a coverage's candidates in our DFT code, with other functionals' single points, 4 runs (96 atoms): 2,780 to 10,506 s each on 32 vCPUs (AMD EPYC, Intel Xeon)."]}